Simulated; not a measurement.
{"formula": "Sr2MnPt3Sn4", "space_group": "P-4m2", "property": "Bader charges", "method": {"name": "r²SCAN, with Bader's analysis of the density", "program": "our DFT code", "known_error": "In our tests on over 100 crystals, our DFT code's and VASP's mean charges of an element differed by 0.01 e in the median, and by about 0.3 e at most, in perchlorates, where our DFT code's match a calculation with all the electrons."}, "notes": ["Sites are numbered by element in the order of the structure's list, and are given only where an element's atoms differ by 0.05 e or more.", "A Bader charge is not an oxidation state: in a salt it's usually smaller, and in an alloy it also counts how the atoms share the space.", "Our own script averages the atoms' charges, and gives any maximum of the density on a bond between two like atoms of a non-metal or metalloid to those atoms.", "Electrons between the atoms, as in an electride, count as an atom's unless the density has a maximum there.", "The values leave out spin–orbit coupling.", "The remaining notes are on the crystal's structure and ground state.", "r²SCAN can give a metal moments that are too large, or that the real one lacks, and can choose the wrong order."], "caution": "The crystal's structure or ground state is in some doubt; see the notes after the results.", "structure": {"cell": {"a": 4.591, "c": 11.092}, "sites": [["Sr", "2g", 0, 0.5, 0.2479], ["Mn", "1a", 0, 0, 0], ["Pt", "1b", 0.5, 0.5, 0], ["Pt", "2g", 0, 0.5, 0.6259], ["Sn", "1c", 0.5, 0.5, 0.5], ["Sn", "1d", 0, 0, 0.5], ["Sn", "2g", 0, 0.5, 0.8673]], "relaxed_in": "r²SCAN", "starting_structure": "a calculated one from the Alexandria database"}, "values": {"mean_charges_e": {"Sr": 1.43, "Mn": 0.48, "Pt": -1.39, "Sn": 0.21}, "charges_of_unlike_sites_e": {"Pt1": -1.27, "Pt2": -1.45, "Sn1": 0.54, "Sn2": 0.55, "Sn3": -0.13}, "mean_basin_volumes_Å3": {"Sr": 19.4, "Mn": 16.6, "Pt": 28.3, "Sn": 23.4}}, "ground_state": {"method": "r²SCAN", "program": "our DFT code", "energy_above_hull_meV_per_atom": 53, "magnetic_order": "ferromagnetic", "kind_of_order_is_decided_in_this_method": false}, "notes_on_the_results": {"notes": ["The remaining notes are on the crystal's structure and ground state.", "The magnetic order is undecided, since the lowest states are too close to rank with confidence."]}, "run_times": {"this_property": ["Our DFT code, r²SCAN single point with Bader charges (10 atoms, 512 k-points, spin-polarised): 59 s on 16 vCPUs (AMD EPYC)."]}}